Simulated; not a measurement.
{"formula": "C14H11ClN2OS", "space_group": "P-1", "property": "Bader charges", "method": {"name": "r²SCAN+rVV10, with Bader's analysis of the density", "program": "our DFT code", "known_error": "In our tests on over 100 crystals, our DFT code's and VASP's mean charges of an element differed by 0.01 e in the median, and by about 0.3 e at most, in perchlorates, where our DFT code's match a calculation with all the electrons."}, "notes": ["Sites are numbered by element in the order of the structure's list, and are given only where an element's atoms differ by 0.05 e or more.", "A Bader charge is not an oxidation state: in a salt it's usually smaller, and in an alloy it also counts how the atoms share the space.", "Our own script averages the atoms' charges, and gives any maximum of the density on a bond between two like atoms of a non-metal or metalloid to those atoms.", "The remaining notes are on the crystal's structure and ground state.", "In a crystal of molecules, the gap in r²SCAN+rVV10 was typically 35 to 45% narrower than by G₀W₀ in our tests."], "structure": {"cell": {"a": 7.467, "b": 8.708, "c": 10.911, "alpha": 82.42, "beta": 70.72, "gamma": 69.78}, "sites": [["C", "2i", 0.0309, 0.3099, 0.0605], ["C", "2i", 0.064, 0.3791, 0.1554], ["C", "2i", 0.0963, 0.5213, 0.7513], ["C", "2i", 0.1641, 0.6566, 0.9412], ["C", "2i", 0.2386, 0.8111, 0.2692], ["C", "2i", 0.2466, 0.0589, 0.3587], ["C", "2i", 0.252, 0.1353, 0.4603], ["C", "2i", 0.2501, 0.8964, 0.3739], ["C", "2i", 0.2589, 0.0536, 0.5777], ["C", "2i", 0.2536, 0.8138, 0.4923], ["C", "2i", 0.2585, 0.8925, 0.5931], ["C", "2i", 0.2914, 0.4903, 0.7531], ["C", "2i", 0.2868, 0.8278, 0.032], ["C", "2i", 0.3262, 0.5569, 0.8485], ["H", "2i", 0.0693, 0.4688, 0.6772], ["H", "2i", 0.1548, 0.2318, 0.9873], ["H", "2i", 0.1429, 0.6754, 0.1378], ["H", "2i", 0.2165, 0.3555, 0.1557], ["H", "2i", 0.2326, 0.1283, 0.2708], ["H", "2i", 0.2514, 0.6889, 0.5044], ["H", "2i", 0.2638, 0.1149, 0.6562], ["H", "2i", 0.264, 0.8289, 0.6848], ["H", "2i", 0.3797, 0.9532, 0.1283], ["H", "2i", 0.4166, 0.414, 0.6795], ["H", "2i", 0.4775, 0.5328, 0.8509], ["O", "2i", 0.1761, 0.6937, 0.2923], ["N", "2i", 0.1947, 0.7172, 0.0451], ["N", "2i", 0.3015, 0.8725, 0.1445], ["S", "2i", 0.3786, 0.9157, 0.8896], ["Cl", "2i", 0.2485, 0.3369, 0.4375]], "relaxed_in": "r²SCAN+rVV10", "starting_structure": "a measured one from the Crystallography Open Database"}, "values": {"mean_charges_e": {"C": 0.17, "H": 0.15, "O": -1.21, "N": -1.32, "S": -0.02, "Cl": -0.23}, "charges_of_unlike_sites_e": {"C1": -0.02, "C2": -0.05, "C3": -0.05, "C4": 0.36, "C5": 1.46, "C6": 0.01, "C7": 0.06, "C8": -0.03, "C9": 0.01, "C10": -0.02, "C11": -0.01, "C12": -0.04, "C13": 0.76, "C14": -0.02, "H1": 0.09, "H2": 0.08, "H3": 0.51, "H4": 0.06, "H5": 0.09, "H6": 0.08, "H7": 0.08, "H8": 0.1, "H9": 0.48, "H10": 0.05, "H11": 0.07}, "mean_basin_volumes_Å3": {"C": 10.1, "H": 5.8, "O": 16.8, "N": 14.3, "S": 31.2, "Cl": 29.4}}, "ground_state": {"method": "r²SCAN+rVV10", "program": "our DFT code", "energy_above_hull_meV_per_atom": 238, "magnetic_order": "none"}, "notes_on_the_results": {"notes": ["The remaining notes are on the crystal's structure and ground state.", "Its volume ends 6% smaller than in the measured structure from which it began. The calculation leaves out thermal and zero-point expansion."]}, "run_times": {"this_property": ["Our DFT code, r²SCAN+rVV10 single point with Bader charges (60 atoms, 75 k-points): 61 s on 16 vCPUs (Intel Xeon)."]}}